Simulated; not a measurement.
{"formula": "Cd0.875Zn0.125GeAs2", "space_group": "I-42d", "property": "random alloy", "of": {"alloy": "Cd1-xZnxGeAs2", "x": 0.125}, "method": {"name": "r²SCAN+rVV10 on a special quasirandom cell of 96 atoms, at 0 K and without the entropy of mixing; the gap is HSE06's without spin–orbit coupling, self-consistent on one k-point, plus what a dense mesh adds in the end members, and with degenerate band edges averaged", "program": "The DFT code, and icet 4.0 for the arrangement", "known_error": "In our tests on 14 alloys of tetrahedral semiconductors, the gap (with spin–orbit coupling, where that was calculated) was on average 0.2 eV narrower than the measured one (mostly at low temperature); and six alloys' interaction parameters lay on average 0.03 eV from those fitted to phase diagrams, usually above."}, "notes": ["In our tests two codes' mixing energies differed by up to 1.3 meV per atom, which here would be 0.05 eV in the interaction parameter.", "The cell holds only 3 Zn atoms, so it is a rough stand-in for a random alloy, above all for the bowing.", "The distances are means over each shared site's 4 nearest atoms."], "structure": {"cell": {"a": 5.914, "c": 11.247}, "sites": [[{"Cd": 0.875, "Zn": 0.125}, "4a", 0, 0, 0], ["Ge", "4b", 0, 0, 0.5], ["As", "8d", 0.275, 0.25, 0.125]], "relaxed_in": "r²SCAN+rVV10", "starting_structure": "one between the relaxed CdGeAs2 and ZnGeAs2, both begun in the structure of CdGeAs2, which is a calculated one from the Materials Project"}, "values": {"band_gap_eV": 0.57, "band_gap_with_spin_orbit_eV": null, "gap_type": "direct", "valence_top_at": "Γ", "conduction_bottom_at": "Γ", "bowing_at_this_x_eV": 0.23, "end_members_gaps_in_this_structure_eV": {"CdGeAs2": 0.52, "ZnGeAs2": 1.12}, "mixing_energy_meV_per_atom": 4.0, "interaction_parameter_eV_per_shared_site": 0.146, "formation_energy_eV_per_atom": -0.139, "density_g_per_cm3": 5.55, "volume_Å3_per_atom": 24.59, "volume_above_vegards_law_percent": 0.0, "mean_nearest_neighbour_distances_Å": {"Cd–As": 2.63, "Zn–As": 2.49}}, "ground_state": {"method": "r²SCAN+rVV10", "program": "dft", "energy_above_hull_meV_per_atom": 4}, "notes_on_the_results": {"notes": ["The gap with spin–orbit coupling has no value, since an end member's gap in r²SCAN+rVV10 is too narrow for the coupling's change to be told. Taken as it stands, the coupling's change of −0.05 eV would give 0.52 eV.", "The structure is the supercell's average, in CdGeAs2's symmetry, and the atoms lie up to 0.16 Å from its sites. A learned potential took the relaxation's first steps, and DFT finished it.", "The formation energy is relative to hcp Cd, hcp Zn, diamond Ge and grey As."]}, "run_times": {"this_property": ["r²SCAN+rVV10 single point, 5 runs (8 atoms): from 4 s (75 k-points, light settings) to 9 s (256 k-points) on 4 vCPUs (AMD EPYC), summing to 35 s.", "r²SCAN+rVV10 relaxation (8 atoms, 200 k-points, 5 steps): 9 s on 16 vCPUs (AMD EPYC).", "r²SCAN+rVV10 single point with band energies, 3 runs (8 atoms, 147 k-points): from 8 s (bands at 3 k-points) to 13 s (bands at 70 k-points) on 4 vCPUs (AMD EPYC), summing to 30 s.", "The learned potential PET-MAD, first guess at the structure, which DFT may not use (8 atoms): 18 s on 4 vCPUs (AMD EPYC).", "r²SCAN+rVV10 single point, 7 runs (8 atoms): from 10 s (75 k-points, spin-polarised) to 14 s (96 k-points) on 4 vCPUs (AMD EPYC), summing to 82 s.", "r²SCAN+rVV10 relaxation, 3 runs (8 atoms): from 9 s (75 k-points, 2 steps) to 12 s (5×5×5 k-mesh, 5 steps) on 4 vCPUs (AMD EPYC), summing to 31 s.", "r²SCAN+rVV10 relaxation (96 atoms, 2×2×2 k-mesh, 4 steps): 2.1 min on 16 vCPUs (AMD EPYC).", "r²SCAN+rVV10 single point with band energies, 4 runs (8 atoms): from 8 s (12 k-points, bands at 4 k-points) to 16 s (147 k-points, bands at 70 k-points) on 4 vCPUs (AMD EPYC), summing to 43 s.", "r²SCAN+rVV10 single point with band energies (96 atoms, 1 k-point, bands at 1 k-point): 39 s on 16 vCPUs (AMD EPYC).", "The learned potential PET-MAD, relaxations of the shaken end members, with the choice of their supercell (96 atoms): 1.9 min on 4 vCPUs (AMD EPYC).", "HSE06 single point with band energies, 4 runs (8 atoms, bands at 4 k-points): from 20 s (12 k-points) to 31 s (75 k-points) on 16 vCPUs (AMD EPYC), summing to 94 s.", "icet and the learned potential PET-MAD, search for a special quasirandom structure, and its relaxation to start DFT from (96 atoms): 86 s on 4 vCPUs (AMD EPYC).", "r²SCAN+rVV10+SOC single point with band energies, 2 runs (8 atoms, 12 k-points, bands at 4 k-points): 19 to 23 s each on 4 vCPUs (AMD EPYC).", "HSE06 single point with unfolded bands (96 atoms, 1 k-point, bands at 1 k-point): 28 min on 32 vCPUs (AMD EPYC).", "Together these used 17 vCPU-hours.", "Its runs, timed or not, include those on its pure end members."]}}